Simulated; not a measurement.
{"formula": "Ti2Rh9Zn", "space_group": "P4/mmm", "property": "electric field gradients and quadrupole couplings", "method": {"name": "r²SCAN", "program": "dft", "known_error": "In our tests on 74 crystals, 83 quadrupole couplings of various elements lay typically 10% from the measured ones, and within 25% four times in five, though small ones can be far off."}, "notes": ["The gradients are for atoms at rest. Vzz is the tensor's principal value of largest size. A coupling is the size of eQVzz/h, for the isotope's tabulated quadrupole moment Q (Stone, IAEA, INDC(NDS)-0833, 2021). A site's number counts its element's sites in the structure's order."], "caution": "Some of these results are doubtful; see the notes after them.", "structure": {"cell": {"a": 3.807, "c": 11.478}, "sites": [["Ti", "2g", 0, 0, 0.3293], ["Rh", "1c", 0.5, 0.5, 0], ["Rh", "2e", 0, 0.5, 0.5], ["Rh", "2h", 0.5, 0.5, 0.3348], ["Rh", "4i", 0, 0.5, 0.1678], ["Zn", "1a", 0, 0, 0]], "relaxed_in": "r²SCAN", "starting_structure": "a calculated one from the Alexandria database"}, "values": {"sites": {"Ti": {"Vzz_1e21_V_per_m2": -0.27, "asymmetry": 0.0, "isotope": "49Ti", "quadrupole_coupling_size_MHz": 1.61, "highest_NQR_line_MHz": 0.345}, "Rh1": {"Vzz_1e21_V_per_m2": -0.91, "asymmetry": 0.0}, "Rh2": {"Vzz_1e21_V_per_m2": -3.63, "asymmetry": 0.25}, "Rh3": {"Vzz_1e21_V_per_m2": -5.41, "asymmetry": 0.0}, "Rh4": {"Vzz_1e21_V_per_m2": -2.39, "asymmetry": 0.91}, "Zn": {"Vzz_1e21_V_per_m2": 0.93, "asymmetry": 0.0, "Vzz_axis": "along c", "isotope": "67Zn", "quadrupole_coupling_size_MHz": 2.75, "highest_NQR_line_MHz": 0.825}}}, "ground_state": {"method": "r²SCAN", "program": "dft", "energy_above_hull_meV_per_atom": 29, "magnetic_order": "none"}, "notes_on_the_results": {"notes": ["At Ti, Rh1, Rh2, Rh3 and Rh4, a coarser mesh of k-points may change the gradient by up to a quarter, or by 0.04 × 10²¹ V/m² where it is small.", "Where the asymmetry is near 1, Vzz's sign and axis say little."]}, "run_times": {"this_property": ["r²SCAN single point with electric field gradients (12 atoms, 1,152 k-points): 22 s on 16 vCPUs (Intel Xeon).", "r²SCAN single point with electric field gradients (12 atoms, 486 k-points): 24 s on 4 vCPUs (AMD EPYC).", "Together these used 7.5 vCPU-minutes."]}}